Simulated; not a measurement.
{"formula": "Bi4Se2S", "space_group": "R-3m", "property": "plasma frequency and Fermi velocity", "method": {"name": "r²SCAN+rVV10", "program": "The DFT code and BoltzTraP2 26.3.1", "known_error": "In our tests on 28 metals, its plasma frequencies missed the measured ones by 13% in the median and were mostly too high, most of all in the magnets Fe and FeSn, at 1.7 and 2.6 times the measured."}, "notes": ["BoltzTraP2 interpolated the bands from 16779 irreducible k-points. The sums over the Fermi surface are at 300 K, without spin–orbit coupling. The plasma frequency is Drude's, unscreened. All electrons are taken to have one mean free path λ, which isn't calculated. Correlations that make electrons heavier are left out."], "caution": "Some of these results are doubtful; see the notes after them.", "values": {"plasma_frequency_eV": 1.12, "rms_fermi_velocity_1e5_m_per_s": 4.18, "resistivity_times_mean_free_path_1e-16_ohm_m2": 188, "lowest_plasma_frequency_eV": 0.76, "highest_plasma_frequency_eV": 1.26, "resistivity_times_mean_free_path_along_best_axis_1e-16_ohm_m2": 146, "resistivity_times_mean_free_path_along_worst_axis_1e-16_ohm_m2": 429}, "structure": {"cell": {"a": 4.229, "c": 40.574}, "sites": [["Bi", "6c", 0, 0, 0.1452], ["Bi", "6c", 0, 0, 0.2907], ["Se", "6c", 0, 0, 0.4136], ["S", "3a", 0, 0, 0]], "relaxed_in": "r²SCAN+rVV10", "starting_structure": "a calculated one, made by putting other elements into a structure from the Materials Project or the Crystallography Open Database and relaxing it with the learned potential PET-OMat"}, "ground_state": {"method": "r²SCAN+rVV10", "program": "dft", "energy_above_hull_meV_per_atom": 11, "magnetic_order": "none"}, "notes_on_the_results": {"notes": ["The plasma frequency is 1.26 eV in the ab plane and 0.76 along c, with a root mean square of 1.12.", "The resistivity times λ is 146 × 10⁻¹⁶ Ω m² in the ab plane and 429 along c, with a harmonic mean of 188.", "In this method it has few carriers, whose number rests on a slight overlap of the bands, so these figures are only rough.", "The remaining notes are on the crystal's structure and ground state.", "The ground state's bands, in r²SCAN+rVV10, touch or overlap only slightly, and that functional can close a real gap."]}, "run_times": {"this_property": ["r²SCAN+rVV10 single point with band energies (7 atoms, 256 k-points, bands at 49 k-points): 14 s on 4 vCPUs (AMD EPYC).", "r²SCAN+rVV10 single point with band energies, 20 runs (7 atoms, 256 k-points): from 7 s (bands at 111 k-points) to 59 s (bands at 2,397 k-points) on 16 vCPUs (AMD EPYC), summing to 10 min.", "BoltzTraP2, band interpolation and Boltzmann transport, 5 runs (7 atoms): from 2 s (4 bands, 49 irreducible k-points) to 17 s (5 bands, 1,909 irreducible k-points) on 4 vCPUs (Intel Xeon), summing to 29 s.", "BoltzTraP2, band interpolation and Boltzmann transport, 2 runs (7 atoms, 5 bands): 1.7 min (5,753 irreducible k-points) and 20 min (16,779 irreducible k-points) on 32 vCPUs (Intel Xeon).", "Together these used 15 vCPU-hours."]}}